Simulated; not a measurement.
{"formula": "YAl7N8", "space_group": "Cm", "property": "point defect", "of": {"defect": "C on N's site", "site": ["N", "2a", 0.7011, 0, 0.0124]}, "method": {"name": "HSE06 supercell at one k-point, with the atoms held where r²SCAN left them after a search in PBEsol, and corrected for its size", "program": "VASP 6.6.1, with our DFT code for the band gap and the permittivities, and pydefect 0.10.1 for the correction", "known_error": "Only two deep acceptors' levels were checked, which were 0.06 and 0.13 eV deeper than measured."}, "notes": ["VASP then ran HSE06 on six of the defect's structures and on the perfect cell, with the atoms held. Those are the states that were stable in r²SCAN or might become so, and the hybrid hasn't tested any other charge. The valence-band top is the perfect cell's highest level, moved by r²SCAN's step from its k-point to the true top, and the gap of 4.5 eV is HSE06's by our DFT code.", "Only the nearest neighbours are listed, so longer bonds may be left out.", "The remaining notes are on the crystal's structure and ground state.", "The gap in r²SCAN is typically 20 to 30% too narrow, by our tests."], "caution": "Some of these results are doubtful; see the notes after them.", "values": {"host_band_gap_eV": 4.53, "stable_charges": [3, 1, 0, -1], "transition_levels": [{"charges": "+3/+1", "above_valence_band_eV": 0.36, "below_conduction_band_eV": 4.17}, {"charges": "+1/0", "above_valence_band_eV": 0.83, "below_conduction_band_eV": 3.69}, {"charges": "0/-1", "above_valence_band_eV": 1.19, "below_conduction_band_eV": 3.34}]}, "structure": {"cell": {"a": 10.182, "b": 6.377, "c": 7.505, "beta": 132.21}, "sites": [["Y", "2a", 0, 0, 0], ["Al", "2a", 0.0957, 0, 0.6747], ["Al", "2a", 0.5066, 0, 0.017], ["Al", "2a", 0.5782, 0, 0.6701], ["Al", "4b", 0.2526, 0.2555, 0.5069], ["Al", "4b", 0.3453, 0.2474, 0.1841], ["N", "2a", 0.219, 0, 0.0078], ["N", "2a", 0.285, 0, 0.6752], ["N", "2a", 0.7011, 0, 0.0124], ["N", "2a", 0.7467, 0, 0.6391], ["N", "4b", 0.0348, 0.2706, 0.1953], ["N", "4b", 0.4445, 0.2547, 0.5126]], "relaxed_in": "r²SCAN", "starting_structure": "an ordered model of a disordered alloy, made by putting other elements into a structure from the Materials Project or the Crystallography Open Database and relaxing it with the learned potential PET-OMat"}, "ground_state": {"method": "r²SCAN", "program": "our DFT code", "energy_above_hull_meV_per_atom": 152, "magnetic_order": "none"}, "notes_on_the_results": {"notes": ["Charges from +3 to −1 were calculated, in a supercell of 64 atoms whose images lie 9.8 Å apart. There, at one mean-value k-point, away from Γ, VASP relaxed 18 defect structures with PBEsol, and then, with r²SCAN, the best at each charge that the defect held. A relaxation stops, often at its first step in the second functional, once it is predicted to gain under 4 meV more in the first or 8 meV in the second, and that gain is counted. One that runs out of steps may have up to 50 meV left. The size correction (after Kumagai and Oba) uses a static permittivity of 8.8 to 10.2 by axis. Of three sites it is on the one that is lowest at a charge of −1, by 0.39 and 1.02 eV in PBEsol. Its other charges were started only there, and on another site its levels may differ. Of the six sites that N has, only three were calculated.", "As the Fermi level rises through the gap, the defect's charge goes from +3 to +1, then 0, then −1. (+3/+1) lies 0.36 eV above the valence-band top and 4.17 eV below the conduction-band bottom. It takes more than one electron at once (negative U), and there the charge +2 lies 0.44 eV higher. (+1/0) lies 0.83 eV above the valence-band top and 3.69 eV below the conduction-band bottom. (0/−1) lies 1.19 eV above the valence-band top and 3.34 eV below the conduction-band bottom.", "Counting from the valence-band top, the study from r²SCAN's energies, in the same gap, has (+3/+1) at 0.30 eV; (+1/0) at 0.92 eV; (0/−1) at 1.38 eV.", "At a charge of −1, it has 4 Al at 1.98 to 2.02 Å and 1 Y at 2.88 Å, where N had 4 Al at 1.96 to 2.00 Å. At a charge of 0, with one unpaired electron and 52% of the atoms' spin on one C, it has 4 Al at 2.01 to 2.14 Å, where N had 4 Al at 1.96 to 2.00 Å. At a charge of +1, it has 3 Al at 2.00 Å and 1 Y at 2.92 Å, where N had 4 Al at 1.96 to 2.00 Å and 1 Y at 3.11 Å, and lies 0.3 Å off the site, and one Al atom has moved 0.7 Å away from the defect's site. At a charge of +3, it has 1 N at 1.37 Å and 1 Al at 1.94 Å, where N had 4 Al at 1.96 to 2.00 Å, and lies 1.0 Å off the site, and one N atom has moved 0.8 Å towards the defect's site.", "At a charge of +3, HSE06 leaves a force of 0.8 eV/Å, net of any in the perfect cell, on an atom, so that state might gain up to some tenths of an eV by relaxing.", "In the study in r²SCAN, the last hole at a charge of +3 is bound hardly more deeply, if at all, than one that traps itself in the perfect crystal, which gains 0.49 eV with its self-interaction avoided. So it may belong or pass to the host, and that charge may not be stable. HSE06 often makes so wide a gap too narrow, by a few tenths of an eV or, in the widest, by over 2 eV, so levels may lie further from one edge or both than is given, and one just inside the true gap may be missed."]}, "run_times": {"this_property": ["Our DFT code, r²SCAN single point (16 atoms, 45 k-points): 6 s on 4 vCPUs (AMD EPYC).", "Our DFT code, HSE06 single point with band energies (16 atoms, 3×3×3 k-mesh, bands at 1 k-point): 25 s on 16 vCPUs (AMD EPYC).", "Our DFT code, r²SCAN single point with band energies (16 atoms, 108 k-points, bands at 4 k-points): 12 s on 4 vCPUs (AMD EPYC).", "Our DFT code, r²SCAN DFPT Γ-point phonons, permittivity and Born charges with their ground state (16 atoms, 45 k-points, 45-point k-mesh for the density and further k-points of its own for the field's response): 26 s on 16 vCPUs (AMD EPYC).", "pydefect, finite-size charge corrections, 29 runs: 2 to 3 s each on 4 vCPUs (AMD EPYC), summing to 61 s.", "Its runs, timed or not, include those on the perfect crystal, and the semilocal search for the defect's structures."]}}